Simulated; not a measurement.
{"formula": "Mg8Rh", "space_group": "I4/mmm", "property": "electric field gradients and quadrupole couplings", "method": {"name": "r²SCAN", "program": "dft", "known_error": "In our tests on 74 crystals, 83 quadrupole couplings of various elements lay typically 10% from the measured ones, and within 25% four times in five, though small ones can be far off."}, "notes": ["The gradients are for atoms at rest. Vzz is the tensor's principal value of largest size. A coupling is the size of eQVzz/h, for the isotope's tabulated quadrupole moment Q (Stone, IAEA, INDC(NDS)-0833, 2021). A site's number counts its element's sites in the structure's order."], "caution": "Some of these results are doubtful; see the notes after them.", "structure": {"cell": {"a": 10.172, "c": 3.506}, "sites": [["Mg", "8h", 0.3508, 0.3508, 0], ["Mg", "8i", 0.3307, 0, 0], ["Rh", "2a", 0, 0, 0]], "relaxed_in": "r²SCAN", "starting_structure": "a calculated one from the Alexandria database"}, "values": {"sites": {"Mg1": {"Vzz_1e21_V_per_m2": 0.65, "asymmetry": 0.24, "Vzz_axis": "at right angles to c", "isotope": "25Mg", "quadrupole_coupling_size_MHz": 3.12, "highest_NQR_line_MHz": 0.926}, "Mg2": {"Vzz_1e21_V_per_m2": -0.14, "asymmetry": 0.93, "Vzz_axis": "at right angles to c", "isotope": "25Mg", "quadrupole_coupling_size_MHz": 0.695, "highest_NQR_line_MHz": 0.186}, "Rh": {"Vzz_1e21_V_per_m2": -0.81, "asymmetry": 0.0}}}, "ground_state": {"method": "r²SCAN", "program": "dft", "energy_above_hull_meV_per_atom": 65, "magnetic_order": "none"}, "notes_on_the_results": {"notes": ["At Mg2, a coarser mesh of k-points changes the gradient by 13%.", "At Rh, a coarser mesh of k-points may change the gradient by up to a quarter, or by 0.04 × 10²¹ V/m² where it is small.", "Where the asymmetry is near 1, Vzz's sign and axis say little."]}, "run_times": {"this_property": ["r²SCAN single point with electric field gradients (9 atoms, 2,187 k-points): 12 s on 16 vCPUs (AMD EPYC).", "r²SCAN single point with electric field gradients (9 atoms, 1,029 k-points): 20 s on 4 vCPUs (AMD EPYC).", "Together these used 4.5 vCPU-minutes."]}}